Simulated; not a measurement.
{"formula": "Ca3Al3N5", "space_group": "P-1", "property": "lattice thermal conductivity", "of": {"temperature_K": 300}, "method": {"name": "the phonons' Boltzmann equation with three-phonon, four-phonon and isotope scattering, and wave-like tunnelling between branches, on forces from r²SCAN", "program": "The DFT code, phono3py 4.13 and FourPhonon 1.3, with our own scripts for the force constants", "known_error": "In our test of r²SCAN near 300 K on 44 crystals that are bonded in three dimensions, it lay typically 13% above single crystals' measured values and 50% above polycrystals', and one in ten was off by a factor of 2."}, "notes": ["The crystal is taken as perfectly ordered, and any mixing of its elements on one kind of site, as in a solid solution, would usually lower the conductivity, and greatly if their masses differ widely.", "The conductivity is a mean over directions, for the perfect lattice as it is at 0 K, whether or not that survives to this temperature.", "The force constants were fitted to the forces in 142 randomly displaced supercells, with Born charges found by perturbation theory with r²SCAN.", "The strongest bonds set the cubic forces' share, which says little of a loosely held atom.", "The carriers' medians are weighted by the heat that each mode carries, and that of the free path needn't be the product of the other two. These medians follow whichever modes still carry the heat, so more scattering can raise them.", "Branches are counted from the lowest at each wavevector.", "The phonons' mesh has 315 wavevectors, and a listed mode's share of the heat is that of all its equivalent wavevectors together. The modes nearest Γ also stand for the longer waves that the mesh misses, so their shares, and those of the lowest frequencies, depend on the mesh.", "Tunnelling between branches is in the conductivity, and is left out of the shares of the heat and of the medians.", "An element's sites are numbered in the order in which the structure lists them.", "Wavevectors q are in the reciprocal axes of the conventional cell.", "The remaining notes are on the crystal's structure and ground state.", "The gap in r²SCAN is typically 20 to 30% too narrow, by our tests."], "structure": {"cell": {"a": 5.626, "b": 6.91, "c": 8.286, "alpha": 108.28, "beta": 104.55, "gamma": 95.87}, "sites": [["Ca", "2i", 0.163, 0.1416, 0.2009], ["Ca", "2i", 0.1664, 0.3619, 0.8833], ["Ca", "2i", 0.3107, 0.9234, 0.6066], ["Al", "2i", 0.2057, 0.4532, 0.571], ["Al", "2i", 0.3746, 0.6231, 0.2898], ["Al", "2i", 0.4062, 0.8143, 0.9693], ["N", "2i", 0.113, 0.563, 0.3859], ["N", "2i", 0.2472, 0.7237, 0.1097], ["N", "2i", 0.2628, 0.022, 0.8978], ["N", "2i", 0.3365, 0.2094, 0.517], ["N", "2i", 0.4646, 0.6037, 0.7852]], "relaxed_in": "r²SCAN", "starting_structure": "a calculated one from the Materials Project"}, "values": {"conductivity_W_per_m_K": 5.3, "conductivity_by_axis_W_per_m_K": {"a": 6.0, "b": 4.8, "c": 5.6}, "principal_conductivities_W_per_m_K": [4.6, 4.9, 6.5], "isotopically_pure_conductivity_W_per_m_K": 5.3, "conductivity_in_100_nm_grains_W_per_m_K": 3.6, "conductivity_by_axis_within_one_100_nm_grain_W_per_m_K": {"a": 4.0, "b": 3.3, "c": 3.9}, "frequency_below_which_heat_is_carried_in_100_nm_grains_cm-1": {"50%": 99, "90%": 395}, "percent_of_heat_by_the_lowest_three_branches_in_100_nm_grains": 51, "lattice_thermal_diffusivity_mm2_per_s": 2.4, "isochoric_heat_capacity_MJ_per_m3_K": 2.26, "heat_carriers": {"median_free_path_nm": 52, "median_speed_km_per_s": 4.5, "median_lifetime_ps": 9.7, "percent_of_heat_capacity_that_carries_half_the_heat": 0.35}, "frequency_below_which_heat_is_carried_cm-1": {"50%": 73, "90%": 321}, "percent_of_heat_by_frequency_cm-1": {"0 to 50": 29, "50 to 100": 38, "100 to 150": 10, "150 to 200": 5, "200 to 250": 4, "250 to 300": 3, "300 to 350": 2, "350 to 400": 2, "400 to 450": 2, "over 450": 5}, "percent_of_heat_by_branch": {"1": 21, "2": 27, "3": 19, "4": 3, "5": 2, "6": 3, "7 to 66": 26}, "modes_that_carry_the_most_heat": [{"branch": 2, "at": "q = (1/9, 0, 0)", "equivalent_wavevectors": 2, "frequency_cm-1": 33, "speed_km_per_s": 6.1, "lifetime_ps": 40, "percent_of_heat": 4.6}, {"branch": 3, "at": "q = (0, 0, 1/5)", "equivalent_wavevectors": 2, "frequency_cm-1": 73, "speed_km_per_s": 8.3, "lifetime_ps": 15, "percent_of_heat": 3.8}, {"branch": 2, "at": "q = (0, 1/7, 0)", "equivalent_wavevectors": 2, "frequency_cm-1": 40, "speed_km_per_s": 5.6, "lifetime_ps": 34, "percent_of_heat": 3.5}, {"branch": 3, "at": "q = (1/9, 0, 0)", "equivalent_wavevectors": 2, "frequency_cm-1": 58, "speed_km_per_s": 8.1, "lifetime_ps": 17, "percent_of_heat": 3.4}, {"branch": 3, "at": "q = (0, 1/7, 0)", "equivalent_wavevectors": 2, "frequency_cm-1": 61, "speed_km_per_s": 7.9, "lifetime_ps": 14, "percent_of_heat": 2.9}, {"branch": 1, "at": "q = (1/9, 0, −1/5)", "equivalent_wavevectors": 2, "frequency_cm-1": 46, "speed_km_per_s": 5.4, "lifetime_ps": 25, "percent_of_heat": 2.6}, {"branch": 2, "at": "q = (0, 0, 1/5)", "equivalent_wavevectors": 2, "frequency_cm-1": 44, "speed_km_per_s": 5.0, "lifetime_ps": 28, "percent_of_heat": 2.6}, {"branch": 2, "at": "q = (0, 1/7, −1/5)", "equivalent_wavevectors": 2, "frequency_cm-1": 44, "speed_km_per_s": 5.9, "lifetime_ps": 20, "percent_of_heat": 2.6}], "heat_capacity_weighted_anharmonic_linewidth_percent_of_frequency": 1.6, "cubic_forces_at_classical_thermal_displacements_percent_of_harmonic": 14, "four_phonon_percent_of_heat_carrying_phonons_scattering": 11, "tunnelling_percent_of_conductivity": 11}, "ground_state": {"method": "r²SCAN", "program": "dft", "energy_above_hull_meV_per_atom": 0, "magnetic_order": "none"}, "notes_on_the_results": {"notes": ["The direction of the lowest principal value lies 38° from the normal to a and b.", "The conductivity would be 14% higher without four-phonon scattering, and unchanged in the relaxation-time approximation.", "Our own correction for the longest sound waves, which phono3py's mesh samples poorly, gives 18% of the conductivity.", "The grains' walls are taken to scatter every phonon. The conductivity in grains includes 0.58 W/(m K) of tunnelling, which was calculated again with the walls' scattering added to the modes' widths. The values by axis within one grain include tunnelling.", "Tunnelling isn't calculated again for the mean values without four-phonon scattering and with one isotope of each element, but is held at 0.57 W/(m K).", "By the fitted force constants, the lowest optical mode at Γ is 90 cm⁻¹, with 75% of its kinetic energy on Ca (47% on Ca3 and 23% on Ca1), 13% on N and 11% on Al; and the lowest mode of the waves that double the cell, at q = (0, 1/2, 1/2), is 75 cm⁻¹, with 54% of its kinetic energy on Ca (42% on Ca1), 25% on N (10% on N5) and 21% on Al (12% on Al2). A mode can be low because its atoms are heavy, so these shares needn't show which atom is held most loosely.", "A separate calculation of its harmonic spectrum, by frozen waves, found no imaginary mode at its own wavevectors."]}, "run_times": {"this_property": ["Drawing of randomly displaced supercells: 4 s on 4 vCPUs (Intel Xeon).", "r²SCAN single point, 105 runs: from 9 s (66 atoms, 4 k-points) to 1.9 min (110 atoms, 6 k-points) on 4 vCPUs, summing to 51 min.", "r²SCAN single point, 38 runs: from 9 s (110 atoms, 2 k-points) to 24 s (110 atoms, 6 k-points) on 16 vCPUs, summing to 8.8 min.", "r²SCAN single point, 3 runs (110 atoms, 6 k-points): 3 s each on one H100 GPU, summing to 9 s.", "r²SCAN DFPT permittivity and Born charges with their ground state (22 atoms, 36 k-points, further k-points of its own for the field's response): 4.0 min on 4 vCPUs (AMD EPYC 7R43).", "phono3py and FourPhonon, phonon Boltzmann transport with three-phonon scattering and randomly sampled four-phonon processes, after a fit of force constants to given forces (22 atoms, 315 three-phonon q-points): 23 min on 16 vCPUs (AMD EPYC).", "Together these used 12 vCPU-hours and 9 s of an H100."]}}